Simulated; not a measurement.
{"formula": "C2H5AgN2O5", "space_group": "P2_1/c", "property": "relaxed structure and formation energy", "method": {"name": "r²SCAN+rVV10", "program": "dft", "known_error": "On molecular and organic crystals with hydrogen in our tests, none with a Hubbard U, it put 14 formation energies 0.1 eV per atom below their measured enthalpies, and made volumes 5% too small, on average. Its competing phases and elements may have used any of our builds. Put on one zero, their energies agreed within 0.13 meV per atom in nine of ten, but about one magnetic run in fifty ended in another state."}, "notes": ["The hull is built from a list of measured and predicted phases of these elements, in the same method. Most of those were relaxed by a learned potential and then loosely by DFT, which in a few left the potential's cell as it was.", "In our tests the cohesive energies of 22 transition metals missed by 0.4 eV per atom on average, and a compound carries its elements' errors in proportion.", "The formation energy leaves out zero-point energy, which matters with so much hydrogen, and in our tests those of compounds rich in N–H bonds lay 0.06 to 0.19 eV per atom below their measured enthalpies.", "An organic compound can lie far above the hull and still keep, since its bonds change only over high barriers.", "The groups are judged by their atoms' distances, and leave out bonds to metals.", "A label such as C1 counts that element's sites, in the structure's order.", "The formation energy is relative to fcc Ag, graphite, O₂ molecules, N₂ molecules and H₂ molecules.", "Another structure of this formula may hold other molecules, as an isomer does, and then isn't a form of the same compound.", "r²SCAN+rVV10 puts Cu's and Ag's filled d levels too high, so such a compound's gap is typically 0.8 to 1.5 eV too narrow, and can close."], "structure": {"cell": {"a": 5.503, "b": 19.049, "c": 5.261, "beta": 100.06}, "sites": [["Ag", "4e", 0.1722, 0.0168, 0.3527], ["C", "4e", 0.3403, 0.5729, 0.3658], ["C", "4e", 0.4668, 0.1142, 0.9558], ["O", "4e", 0.0244, 0.1389, 0.581], ["O", "4e", 0.1331, 0.5642, 0.4298], ["O", "4e", 0.1932, 0.7083, 0.1964], ["O", "4e", 0.208, 0.211, 0.358], ["O", "4e", 0.4093, 0.547, 0.1686], ["N", "4e", 0.0131, 0.1867, 0.4139], ["N", "4e", 0.4249, 0.6594, 0.7233], ["H", "4e", 0.339, 0.7025, 0.6302], ["H", "4e", 0.2888, 0.6347, 0.8031], ["H", "4e", 0.3406, 0.0772, 0.8421], ["H", "4e", 0.3593, 0.1467, 0.0657], ["H", "4e", 0.4401, 0.1771, 0.6273]], "relaxed_in": "r²SCAN+rVV10", "before_relaxation": {"source": "a measured one from the Crystallography Open Database", "space_group": "P2_1/c", "cell": {"a": 5.541, "b": 19.493, "c": 5.451, "beta": 100.2}, "sites": [["Ag", "4e", 0.175, 0.0164, 0.34], ["C", "4e", 0.323, 0.5736, 0.358], ["C", "4e", 0.476, 0.1146, 0.977], ["O", "4e", 0.034, 0.1358, 0.597], ["O", "4e", 0.124, 0.5626, 0.424], ["O", "4e", 0.171, 0.7098, 0.164], ["O", "4e", 0.229, 0.2132, 0.42], ["O", "4e", 0.39, 0.5475, 0.174], ["N", "4e", 0.033, 0.1851, 0.449], ["N", "4e", 0.406, 0.6603, 0.687], ["H", "4e", 0.295, 0.699, 0.615], ["H", "4e", 0.297, 0.639, 0.795], ["H", "4e", 0.343, 0.081, 0.911], ["H", "4e", 0.387, 0.138, 0.099], ["H", "4e", 0.462, 0.1812, 0.681]]}}, "values": {"formation_energy_eV_per_atom": -0.547, "energy_above_hull_meV_per_atom": 376, "cohesive_energy_eV_per_atom": 4.15, "band_gap_eV": 2.86, "gap_is_direct": false, "least_direct_gap_eV": 3.2, "density_g_per_cm3": 3.0, "volume_Å3_per_atom": 9.05, "magnetic_order": "none", "covalent_groups_of_non_metals_per_formula_unit": {"C2H5NO2": 1, "NO3": 1}, "dimensions_of_bonding": 1, "is_polar": false, "nearest_neighbours_Å": {"N–H": 1.03, "C–H": 1.09, "O–N": 1.25, "C–O": 1.26, "Ag–O": 2.23}, "neighbours": {"Ag": "5 O (3 at 2.23 to 2.39 and 2 at 2.69 to 2.80 Å) and 1 Ag at 2.73 Å [2 more O at 3.20 to 3.23 Å]", "C1": "2 O at 1.26 and 1.27 Å (126° apart) and 1 C at 1.51 Å", "C2": "2 H at 1.09 Å (108° apart), 1 N at 1.48 Å and 1 C at 1.51 Å (N–C–C 112°)", "O1": "1 N at 1.26 Å and 1 Ag at 2.80 Å (N–O–Ag 106°)", "O2": "1 C at 1.26 Å and 2 Ag at 2.23 and 2.69 Å", "O3 and O4": "1 N at 1.25 Å", "O5": "1 C at 1.27 Å and 2 Ag at 2.28 and 2.39 Å", "N1": "3 O (2 at 1.25 and 1 at 1.26 Å)", "N2": "3 H (2 at 1.03 and 1 at 1.04 Å) and 1 C at 1.48 Å", "H1, H2 and H5": "1 N at 1.03 to 1.04 Å, facing 1 O at 1.85 to 1.94 Å (N–H···O 142 to 178°)", "H3 and H4": "1 C at 1.09 Å"}, "shortest_distances_of_other_pairs_Å": {"Ag–C": 3.05}, "lowest_mixture_of_other_formulas": [{"formula": "NH4HCO3", "space_group": "Pccn", "share_of_atoms": 0.667, "formation_energy_eV_per_atom": -0.965, "structure_is_from": "the Materials Project"}, {"formula": "CO2", "space_group": "Pa-3", "share_of_atoms": 0.2, "formation_energy_eV_per_atom": -1.384, "structure_is_from": "the Materials Project"}, {"formula": "N2", "space_group": "P4_2/mnm", "share_of_atoms": 0.067, "formation_energy_eV_per_atom": -0.047, "structure_is_from": "the Materials Project"}, {"formula": "Ag", "share_of_atoms": 0.067}], "energy_above_that_mixture_meV_per_atom": 376}, "measured": ["Measured at an unlisted temperature: a = 5.541 Å, b = 19.493 Å, c = 5.451 Å and β = 100.20° (Choudhury et al., Acta Crystallographica B, 2013; COD 2105684). The relaxed volume is 6.3% smaller. In the measured cell, the relaxed fractional coordinates put the farthest atom 0.38 Å from its measured place.", "Measured: volume 9.66 Å³/atom (293 K, diffraction)."], "notes_on_the_results": {"notes": ["DFT reaches this structure both by itself and after a learned potential has taken the relaxation's first steps. No distortion of lower symmetry was looked for, except any that an order of spins or orbitals brings, so the crystal may be unstable against one.", "Its volume ends 6% smaller than in the measured structure from which it began. The calculation leaves out thermal and zero-point expansion.", "Through its 5 O, Ag shares edges with 2 Ag, and a corner with 1 N. Through its 3 O, N1 shares a corner with 1 Ag. That count leaves out C.", "The strongest bonds, judged by their lengths, form chains and separate NO₃ groups, and the shortest contact between those is O–H at 1.85 Å. Between atoms other than H it is Ag–O at 2.69 Å.", "Another structure of this formula, a measured one (COD 2105683) in space group P2_1, is level with the crystal, and has nearly the same volume.", "The relaxed crystal is itself among the listed phases, and the Materials Project or the COD lists a sample in its space group.", "No moments survive from a start with parallel spins.", "The band gap is indirect, from the zone-boundary point k = (0.5, 0, −0.5) to Γ. The least direct gap lies at a point near k = (0.47, 0.08, −0.41). Here k is in the reciprocal axes of the conventional cell."]}, "run_times": {"relaxation_and_ground_state": ["The learned potential PET-MAD, first guess at the structure, which DFT may not use (60 atoms): 28 s on 4 vCPUs (AMD EPYC).", "r²SCAN+rVV10 single point, 2 runs (60 atoms, 16 k-points, spin-polarised): 15 s each on 16 vCPUs (AMD EPYC).", "r²SCAN+rVV10 relaxation, 4 runs (60 atoms): from 10 s (15 k-points, 6 steps) to 34 s (16 k-points, 12 steps) on 16 vCPUs (AMD EPYC), summing to 90 s.", "r²SCAN+rVV10 single point with band energies, 3 runs (60 atoms, 20 k-points): from 17 s (bands at 34 k-points) to 26 s (bands at 57 k-points) on 16 vCPUs (AMD EPYC), summing to 60 s.", "Together these used 50 vCPU-minutes."]}}